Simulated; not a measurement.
{"material": "Fm-3m NbN(100) on Cmcm TiSi₂(010)", "family": "joints between two conductors", "design": {"substrate": "TiSi2 Cmcm", "film": "NbN", "fit": 1}, "method": "One abrupt interface between two stoichiometric slabs in vacuum, at 0 K, with the film strained to the substrate. Indices are on the axes of each space group's standard setting. Each crystal was relaxed beforehand in r²SCAN+rVV10 in VASP. The learned potential PET-MAD ranked its faces and endings, and with D3 chose the arrangement, and but for magnetic metals and some other magnets set the film's thinning and inner displacements and each slab's far face, which DFT holds as they are. r²SCAN+rVV10 in our DFT code (PAW, 480 eV, dipole correction) relaxed up to 6 Å on each side of the interface, and the same atoms of each slab alone, for up to three pairs of endings. The values are those of the pair with the highest work of separation less the cost of its two cuts, which is the potential's less what the bare slabs gain in DFT.", "check_against_measurements": {"summary": "The works were compared with published values for 30 pairs. The 6 pairs of solid elements, whose values rest on estimated surface energies, were 0.27 J/m² off (root mean square), but the 24 of a metal on a carbide, nitride or boride, mostly measured as liquid drops and then raised by 28% (the median by which the solid metals' calculated surface energies exceed their liquids' measured surface tensions), were 1.3 J/m² too high on average, and their differences hardly beat predicting none (1.15 against 1.26 J/m²). The work functions of 41 faces, nearly all of elements, were 0.31 eV off, and 0.11 eV too low on average. Works between other compounds, and the distance, are unchecked. About a fifth of the library was added after this comparison: most of its magnets, ordered alloys and semimetals, every crystal of over 24 atoms, and those with Pr, Nd or a noble gas.", "properties": {"work of separation": {"bar": "missed, with an error in a change of 1.18 J/m², against a bar of 0.45 and 1.44 for predicting no change", "least_change_taken_as_resolved": "1.45 J/m²"}, "contact potential": {"bar": "missed, with an error in a change of 0.41 eV, against a bar of 0.30 and 0.82 for predicting no change", "least_change_taken_as_resolved": "0.45 eV"}}}, "warnings": ["Nothing tests how far the two crystals would react in time, or whether this interface could be grown. Other faces, endings or oxygen contents can give very different values."], "substrate": {"formula": "TiSi2", "space_group": "Cmcm", "lattice_lengths_A": [3.522, 13.501, 3.563], "face": "(010)", "cells_in_the_ending": 1, "outer_planes_before_relaxing": "Ti, Si at 0.6 Å, Si at 2.2 Å, Ti at 2.8 Å", "on_the_relaxed_bare_face": "each element's outermost atom lies at a depth of 0.0 Å for Si and 0.1 Å for Ti", "bare_work_function_eV": 3.8}, "film": {"formula": "NbN", "space_group": "Fm-3m", "lattice_lengths_A": [4.404, 4.404, 4.404], "face": "(100)", "cells_in_the_ending": 1, "outer_planes_before_relaxing": "NbN, NbN at 2.2 Å", "on_the_relaxed_bare_face": "each element's outermost atom lies at a depth of 0.0 Å for N and 0.3 Å for Nb", "note": "The lattice lengths are the unstrained crystal's, and the bare levels the strained film's.", "bare_work_function_eV": 2.85}, "fit": "5 cells of NbN(100) on 4 of TiSi₂(010), with [031] along [100], in 50.2 Å² and 108 atoms; the film is strained by +2.3% and +1.2% in the plane and −0.4% along its normal", "values": {"work_of_separation_J_per_m2": 2.83, "shortest_distance_across_A": 1.84, "contact_potential_eV": -0.95}, "standard_errors": {}, "definitions": {"work_of_separation_J_per_m2": "The energy to part the interface into two relaxed slabs, with the film still strained.", "shortest_distance_across_A": "The shortest distance between an atom of the substrate and one of the film.", "contact_potential_eV": "The film's work function less the substrate's, on the bare faces that join."}, "search": ["the learned potential PET-MAD, with D3's dispersion, relaxed 30 placings of 3 pairs of endings, and has a work of separation of 2.90 J/m² for this one", "TiSi₂ ends, before relaxing and in one cell of its face, in Ti, Si at 0.6 Å, Si at 2.2 Å, Ti at 2.8 Å", "NbN ends, before relaxing and in one cell of its face, in NbN, NbN at 2.2 Å"], "other_endings": ["in the same DFT with TiSi₂ ending in Si₂, Ti at 2.0 Å, Si at 2.6 Å, which ranks 0.46 J/m² behind: contact potential −2.45 eV and work of separation 2.33 J/m², with a bare work function of 5.30 eV for TiSi₂ and Nb–Si nearest across (its joined cell's furthest atom, of Nb, moved 0.54 Å)", "in the same DFT with TiSi₂ ending in Si, Ti at 0.6 Å, Si₂ at 2.6 Å, which ranks 0.67 J/m² behind: contact potential −1.36 eV and work of separation 2.00 J/m², with a bare work function of 4.22 eV for TiSi₂ and N–Si nearest across (its joined cell's furthest atom, of Si, moved 0.66 Å)"], "bonding": "shortest distance across 1.84 Å (N–Si, the film's atom first); contacts within 1.17 times their covalent radii and 0.7 Å of both atoms' shortest: N–Si 2.0 per nm² at 1.84 Å, N–Ti 8.0 per nm² at 2.22–2.24 Å, Nb–Si 8.0 per nm² at 2.66–3.19 Å, Nb–Ti 8.0 per nm² at 2.73–2.75 Å", "structure": {"cell_A": [[7.045, 0.0, 0.0], [0.0, 7.127, 0.0], [0.0, 0.0, 38.4]], "symbols": "Si Si Ti Si Si Ti Si Si Ti Si Si Ti Si Si Ti Si Si Ti Si Si Ti Si Si Ti Si Si Ti Si Si Ti Si Si Ti Si Si Ti Si Si Ti Si Si Ti Si Si Ti Si Si Ti Nb N Nb N Nb N Nb N Nb N Nb N Nb N Nb N Nb N Nb N Nb N Nb N Nb N Nb N Nb N Nb N Nb N Nb N Nb N Nb N Nb N Nb N Nb N Nb N Nb N Nb N Nb N Nb N Nb N Nb N", "substrate_atoms": 48, "positions_from_the_learned_potential_A": [[7.04, 0.89, 6.89], [1.76, 2.68, 6.9], [1.76, 0.89, 8.92], [7.04, 2.67, 9.4], [3.52, 0.89, 11.02], [1.76, 2.67, 11.64], [1.76, 0.89, 13.61], [0.0, 2.67, 13.63], [0.05, 0.9, 15.6], [1.73, 2.85, 16.36], [1.76, 0.89, 17.71], [3.47, 2.52, 18.28], [7.04, 4.46, 6.89], [1.76, 6.24, 6.9], [1.76, 4.46, 8.92], [7.04, 6.24, 9.4], [3.52, 4.45, 11.02], [1.76, 6.24, 11.64], [1.76, 4.46, 13.6], [0.0, 6.24, 13.62], [7.01, 4.47, 15.55], [1.79, 6.05, 16.38], [1.76, 4.45, 18.9], [3.67, 6.16, 18.31], [3.52, 0.89, 6.89], [5.28, 2.68, 6.9], [5.28, 0.89, 8.92], [3.52, 2.67, 9.4], [7.04, 0.89, 11.02], [5.28, 2.67, 11.64], [5.28, 0.89, 13.6], [3.52, 2.67, 13.62], [3.47, 0.88, 15.6], [5.27, 2.67, 16.12], [5.28, 0.89, 17.65], [6.89, 2.74, 18.29], [3.52, 4.46, 6.89], [5.28, 6.24, 6.9], [5.28, 4.46, 8.92], [3.52, 6.24, 9.4], [7.04, 4.45, 11.02], [5.28, 6.24, 11.64], [5.28, 4.46, 13.57], [3.52, 6.24, 13.63], [3.55, 4.44, 15.55], [5.3, 6.24, 16.12], [5.28, 4.45, 17.7], [0.06, 6.39, 18.31], [4.64, 5.85, 31.25], [5.34, 0.86, 31.51], [5.34, 0.86, 29.33], [4.63, 5.85, 29.16], [4.63, 5.85, 27.01], [5.33, 0.86, 27.01], [5.16, 0.83, 24.88], [4.49, 5.93, 24.78], [4.6, 5.76, 22.59], [5.26, 0.88, 22.59], [5.27, 0.89, 20.22], [4.41, 5.99, 20.41], [6.05, 3.0, 31.25], [6.75, 5.14, 31.51], [6.75, 5.14, 29.33], [6.04, 3.0, 29.16], [6.04, 3.0, 27.01], [6.74, 5.13, 27.01], [6.55, 5.04, 24.85], [6.06, 2.85, 24.81], [5.95, 3.14, 22.63], [6.72, 5.29, 22.67], [6.49, 4.99, 20.53], [6.12, 2.89, 20.42], [1.82, 4.42, 31.25], [2.53, 6.56, 31.51], [2.52, 6.56, 29.33], [1.82, 4.43, 29.16], [1.81, 4.42, 27.01], [2.51, 6.56, 27.01], [2.42, 6.78, 24.86], [1.78, 4.46, 24.91], [1.63, 4.38, 22.77], [2.5, 6.45, 22.71], [2.32, 6.77, 20.57], [1.74, 4.44, 20.74], [3.23, 1.57, 31.25], [3.94, 3.71, 31.51], [3.93, 3.71, 29.33], [3.22, 1.58, 29.16], [3.22, 1.57, 27.01], [3.92, 3.71, 27.01], [4.08, 3.81, 24.84], [3.23, 1.76, 24.8], [3.07, 1.52, 22.61], [3.74, 3.65, 22.69], [4.05, 3.87, 20.53], [3.28, 1.74, 20.41], [0.41, 0.15, 31.25], [1.12, 2.29, 31.51], [1.11, 2.29, 29.33], [0.41, 0.15, 29.16], [0.4, 0.15, 27.01], [1.11, 2.28, 27.01], [1.13, 2.12, 24.84], [0.21, 0.07, 24.81], [0.44, 0.22, 22.63], [0.95, 2.35, 22.67], [1.19, 2.08, 20.53], [0.22, 0.01, 20.42]], "relaxed_positions_A": [[7.04, 0.89, 6.89], [1.76, 2.68, 6.9], [1.76, 0.89, 8.92], [7.04, 2.67, 9.4], [3.52, 0.89, 11.02], [1.76, 2.67, 11.64], [1.76, 0.89, 13.63], [0.0, 2.67, 13.64], [0.05, 0.9, 15.64], [1.74, 2.85, 16.45], [1.76, 0.89, 17.76], [3.48, 2.54, 18.36], [7.04, 4.46, 6.89], [1.76, 6.24, 6.9], [1.76, 4.46, 8.92], [7.04, 6.24, 9.4], [3.52, 4.45, 11.02], [1.76, 6.24, 11.64], [1.76, 4.45, 13.62], [0.01, 6.24, 13.64], [7.01, 4.45, 15.59], [1.78, 6.06, 16.45], [1.76, 4.45, 18.96], [3.65, 6.17, 18.36], [3.52, 0.89, 6.89], [5.28, 2.68, 6.9], [5.28, 0.89, 8.92], [3.52, 2.67, 9.4], [7.04, 0.89, 11.02], [5.28, 2.67, 11.64], [5.28, 0.89, 13.63], [3.52, 2.67, 13.64], [3.48, 0.88, 15.64], [5.26, 2.66, 16.19], [5.28, 0.89, 17.73], [6.92, 2.74, 18.35], [3.52, 4.46, 6.89], [5.28, 6.24, 6.9], [5.28, 4.46, 8.92], [3.52, 6.24, 9.4], [7.04, 4.45, 11.02], [5.28, 6.24, 11.64], [5.28, 4.45, 13.61], [3.52, 6.24, 13.64], [3.56, 4.45, 15.59], [5.31, 6.24, 16.19], [5.28, 4.45, 17.78], [0.05, 6.37, 18.37], [4.57, 5.86, 31.34], [5.27, 0.87, 31.61], [5.27, 0.87, 29.42], [4.56, 5.86, 29.26], [4.56, 5.85, 27.11], [5.26, 0.87, 27.11], [5.23, 0.92, 24.96], [4.45, 6.0, 24.88], [4.62, 5.78, 22.65], [5.27, 0.88, 22.68], [5.27, 0.9, 20.4], [4.39, 6.0, 20.46], [5.98, 3.01, 31.34], [6.68, 5.15, 31.61], [6.68, 5.15, 29.42], [5.97, 3.01, 29.26], [5.97, 3.0, 27.11], [6.67, 5.14, 27.11], [6.49, 5.03, 24.99], [6.1, 2.9, 24.86], [5.91, 3.08, 22.64], [6.74, 5.23, 22.81], [6.48, 5.0, 20.66], [6.15, 2.9, 20.45], [1.75, 4.43, 31.34], [2.46, 6.57, 31.61], [2.45, 6.57, 29.42], [1.75, 4.44, 29.26], [1.74, 4.43, 27.11], [2.44, 6.57, 27.11], [2.36, 6.79, 24.98], [1.75, 4.44, 25.0], [1.72, 4.44, 22.86], [2.52, 6.5, 22.83], [2.31, 6.78, 20.69], [1.75, 4.45, 20.8], [3.16, 1.58, 31.34], [3.87, 3.72, 31.61], [3.86, 3.72, 29.42], [3.15, 1.59, 29.26], [3.15, 1.58, 27.11], [3.85, 3.72, 27.11], [4.07, 3.84, 24.98], [3.25, 1.73, 24.86], [3.09, 1.52, 22.64], [3.78, 3.65, 22.82], [4.04, 3.89, 20.67], [3.28, 1.78, 20.44], [0.34, 0.16, 31.34], [1.05, 2.3, 31.61], [1.04, 2.3, 29.42], [0.34, 0.16, 29.26], [0.33, 0.15, 27.11], [1.04, 2.29, 27.11], [1.14, 2.08, 24.98], [0.21, 0.05, 24.88], [0.4, 0.23, 22.66], [0.98, 2.38, 22.81], [1.19, 2.09, 20.67], [0.22, -0.01, 20.46]], "largest_force_eV_per_A": 0.059}, "run_times": ["structure search with the learned potential PET-MAD and D3 (108 atoms): 162 s on 16 vCPUs (Intel Xeon).", "r²SCAN+rVV10 relaxation of a slab in our DFT code, 8 runs (48 to 108 atoms): 39 to 326 s each on 16 vCPUs (AMD EPYC, Intel Xeon).", "r²SCAN+rVV10 single point of a slab in our DFT code, 7 runs (48 to 108 atoms): 27 to 218 s each on 16 vCPUs (AMD EPYC, Intel Xeon)."]}